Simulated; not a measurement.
{"formula": "Ta5VRu6", "space_group": "Immm", "property": "Bader charges", "method": {"name": "r²SCAN, with Bader's analysis of the density", "program": "our DFT code", "known_error": "In our tests on over 100 crystals, our DFT code's and VASP's mean charges of an element differed by 0.01 e in the median, and by about 0.3 e at most, in perchlorates, where our DFT code's match a calculation with all the electrons."}, "notes": ["Sites are numbered by element in the order of the structure's list, and are given only where an element's atoms differ by 0.05 e or more.", "A Bader charge is not an oxidation state: in a salt it's usually smaller, and in an alloy it also counts how the atoms share the space.", "Our own script averages the atoms' charges, and gives any maximum of the density on a bond between two like atoms of a non-metal or metalloid to those atoms.", "Electrons between the atoms, as in an electride, count as an atom's unless the density has a maximum there.", "The values leave out spin–orbit coupling.", "The remaining notes are on the crystal's structure and ground state.", "r²SCAN can give a metal moments that are too large, or that the real one lacks, and can choose the wrong order."], "values": {"mean_charges_e": {"Ta": 1.24, "V": 0.92, "Ru": -1.19}, "charges_of_unlike_sites_e": {"Ta1": 1.32, "Ta2": 1.15, "Ta3": 1.29}, "mean_basin_volumes_Å3": {"Ta": 13.3, "V": 10.8, "Ru": 18.1}}, "structure": {"cell": {"a": 4.302, "b": 6.821, "c": 12.652}, "sites": [["Ta", "2a", 0, 0, 0], ["Ta", "4i", 0, 0, 0.3575], ["Ta", "4j", 0.5, 0, 0.1807], ["V", "2d", 0.5, 0, 0.5], ["Ru", "4h", 0, 0.2805, 0.5], ["Ru", "8l", 0, 0.2329, 0.1668]], "relaxed_in": "r²SCAN", "starting_structure": "a calculated one from the Alexandria database"}, "ground_state": {"method": "r²SCAN", "program": "our DFT code", "energy_above_hull_meV_per_atom": 28, "magnetic_order": "antiferromagnetic"}, "run_times": {"this_property": ["Our DFT code, r²SCAN single point with Bader charges (24 atoms, 240 k-points, spin-polarised): 2.6 min on 16 vCPUs (AMD EPYC)."]}}